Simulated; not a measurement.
{"formula": "Sr2Bi2S5", "space_group": "P-3m1", "property": "relaxed structure and formation energy", "method": {"name": "r²SCAN+rVV10", "program": "dft", "known_error": "On layered crystals in our tests, it missed measured formation enthalpies by 0.08 eV per atom and volumes by 1.9% on average. Its competing phases and elements may have used any of our builds. Put on one zero, their energies agreed within 0.13 meV per atom in nine of ten, but about one magnetic run in fifty ended in another state."}, "notes": ["The values with spin–orbit coupling rest on a further run, with no atom moved. All the others leave it out. In our tests on four compounds of Pb, formation energies lay 0.12 eV per atom below measured enthalpies on average without the coupling, and 0.03 below with it.", "The hull is built from a list of measured and predicted phases of these elements, in the same method. Most of those were relaxed by a learned potential and then loosely by DFT, which in a few left the potential's cell as it was.", "Without spin–orbit coupling, which lowers free atoms of Tl, Pb, Bi and Po, the cohesive energy is too high.", "A label such as S1 counts that element's sites, in the structure's order.", "The formation energy is relative to fcc Sr (ferromagnetic in r²SCAN+rVV10, unlike the real metal; the moments lower that metal by about 8 meV per Sr atom), rhombohedral Bi and orthorhombic S₈.", "Our list of phases has no other structure of this formula, so none was compared.", "Without spin–orbit coupling, the gap in r²SCAN+rVV10 of a compound of Pb, Bi or Po can be far wider than the real one, as it is in PbTe and Bi₂Te₃.", "With spin–orbit coupling a gap in r²SCAN+rVV10 is usually too narrow, so it needn't be nearer the real one than the gap without."], "structure": {"cell": {"a": 4.129, "c": 16.234}, "sites": [["Sr", "2d", "1/3", "2/3", 0.1094], ["Bi", "2c", 0, 0, 0.3321], ["S", "1a", 0, 0, 0], ["S", "2d", "1/3", "2/3", 0.4157], ["S", "2d", "1/3", "2/3", 0.7826]], "relaxed_in": "r²SCAN+rVV10", "before_relaxation": {"source": "a calculated one, made by putting other elements into a structure from the Materials Project or the Crystallography Open Database and relaxing it with the learned potential PET-OMat", "space_group": "P-3m1", "cell": {"a": 4.167, "c": 17.06}, "sites": [["Sr", "2d", "1/3", "2/3", 0.1048], ["Bi", "2c", 0, 0, 0.317], ["S", "1a", 0, 0, 0], ["S", "2d", "1/3", "2/3", 0.3971], ["S", "2d", "1/3", "2/3", 0.7922]]}}, "values": {"formation_energy_eV_per_atom": -1.315, "energy_above_hull_meV_per_atom": 57, "cohesive_energy_eV_per_atom": 4.02, "band_gap_eV": 1.4, "gap_is_direct": true, "least_direct_gap_eV": 1.4, "density_g_per_cm3": 5.22, "volume_Å3_per_atom": 26.63, "magnetic_order": "none", "formation_energy_with_spin_orbit_eV_per_atom": -1.243, "band_gap_with_spin_orbit_eV": 0.83, "least_direct_gap_with_spin_orbit_eV": 0.83, "dimensions_of_bonding": 2, "is_polar": false, "nearest_neighbours_Å": {"Bi–S": 2.74, "Sr–S": 2.96}, "neighbours": {"Sr": "6 S (3 at 2.96 and 3 at 2.97 Å) [SrS₆ octahedron]", "Bi": "6 S (3 at 2.74 and 3 at 3.02 Å)", "S1": "6 Sr at 2.97 Å", "S2": "3 Bi at 2.74 Å", "S3": "3 Sr at 2.96 Å and 3 Bi at 3.02 Å"}, "lowest_mixture_of_other_formulas": [{"formula": "Sr4Bi6S13", "space_group": "P2_1/m", "share_of_atoms": 0.852, "formation_energy_eV_per_atom": -1.178, "structure_is_by_analogy": true}, {"formula": "SrS", "space_group": "Fm-3m", "share_of_atoms": 0.148, "formation_energy_eV_per_atom": -2.489, "structure_is_from": "the Materials Project"}], "energy_above_that_mixture_meV_per_atom": 57}, "notes_on_the_results": {"notes": ["DFT reaches this structure both by itself and after a learned potential has taken the relaxation's first steps. No distortion of lower symmetry was looked for, except any that an order of spins or orbitals brings, so the crystal may be unstable against one.", "Through its 6 S, Sr shares edges with 9 Sr and 3 Bi, and corners with 3 Sr (Sr–S–Sr 180°) and 3 Bi. Through its 6 S, Bi shares edges with 3 Sr and 6 Bi, and corners with 3 Sr.", "The strongest bonds, judged by their lengths, form layers, and the shortest contact between those is S–S at 3.63 Å.", "No moments survive from a start with parallel spins.", "The band gap is direct, at Γ. The conduction bands are as low at A, to within 0.01 eV."]}, "run_times": {"relaxation_and_ground_state": ["r²SCAN+rVV10 single point, 3 runs (9 atoms): from 4 s (36 k-points) to 25 s (72 k-points, spin-polarised) on 4 vCPUs, summing to 35 s.", "r²SCAN+rVV10 relaxation, 3 runs (9 atoms): from 10 s (36 k-points, 6 steps) to 12 s (72 k-points, 7 steps) on 4 vCPUs, summing to 32 s.", "r²SCAN+rVV10 single point with band energies, 2 runs (9 atoms, 72 k-points): 6 s (bands at 18 k-points) and 13 s (bands at 59 k-points) on 4 vCPUs (AMD EPYC).", "r²SCAN+rVV10+SOC single point with band energies (9 atoms, 36 k-points, bands at 8 k-points): 12 s on 4 vCPUs (Intel Xeon Platinum 8488C).", "r²SCAN+rVV10+SOC single point with band energies (9 atoms, 36 k-points, with a search for the band edges over many further k-points): 3 s on one H100 GPU.", "Together these used 6.5 vCPU-minutes and 3 s of an H100."]}}